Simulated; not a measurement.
{"property": "core-level binding energies and their shifts (XPS)", "surface": "bare β-Ga₂O₃(010)", "species": "EtSH (ethanethiol), adsorbed whole. Its S is bonded to 1 Ga of the surface. It donates 1 hydrogen bond.", "structure_from": "r²SCAN+rVV10 in our DFT code relaxed it, after a search with a learned potential. It's the lowest structure found in which the adsorbate stays whole, but the search also met a lower product of a reaction. In that functional it lies at -1.70 eV from the clean slab and the free adsorbate.", "series": ["Core levels after adsorption of ethyl compounds, EtX, on bare β-Ga₂O₃(010), changing the head group X", "Core levels after adsorption of EtSH on bare oxides, changing the oxide", "Core levels after adsorption of EtSH on β-Ga₂O₃(010), changing how the surface is ended"], "slab": "The slab was cut from the bulk crystal, with 6 planes, of which the lowest 2 are held. Its back is bare and relaxed. Here its cell has 48 Ga, 72 O, 2 C, S and 6 H in all, on 1.37 nm², which makes 0.73 of the added species per nm². The clean face is metastable, as a rearranged form of a slab of 120 atoms lies about 1.2 eV lower in r²SCAN+rVV10.", "definition": "A binding energy is the energy that takes one electron out of that atom's core shell, with the other electrons relaxed and the nuclei held, as in the main line of an X-ray photoelectron spectrum (XPS). It counts from the clean face's vacuum level, with the substrate's own lines held where they are on the clean face, as spectra are aligned in practice. A measured spectrum counts from the sample's Fermi level, and so lies several eV lower, so it's the distances between the lines here, the substrate's included, that compare with one. A shift is this line less the other, so that a positive one is a higher binding energy. Its initial-state part is the change in the depth of the shell's Kohn–Sham level without a hole, and its final-state part is the rest, which is negative where the hole is better screened. Satellites, multiplets and vibrations are left out.", "method": "Plane-wave PAW DFT in VASP 6.6.1, in r²SCAN, HSE06 and PBEsol, all on that one structure, with a cutoff of 450 eV, real-space projectors, Gaussian smearing of 0.05 eV, the Γ point, and the Coulomb kernel cut off across the vacuum. The PAW files are Ga_d, O, C, S_GW and H. Each energy is the difference of two self-consistent total energies, with and without the hole (ΔSCF). The hole is spherical and has no spin, and the rest of the core is frozen. The runs have no spin. The electron leaves the slab. Our own classical correction turns the thin slab, with a hole in every cell, into a thick solid with one hole. It treats the hole as a charge in a layered dielectric (after Komsa and Pasquarello, Phys. Rev. Lett. 110, 095505, 2013), whose permittivity is the slab's own answer to a field in r²SCAN. With a hole the bands' fillings are held, with few or no empty bands, so VASP's warnings of too few bands and of their order are expected. The energy is minimised until a step gains under 3 meV, or for at most 16 steps (twice, if those still gain over 30), in PBEsol from the ground state's orbitals, and then in each other functional from the last one's. That aims at the state which grows out of the ground state, though where the hole pulls an empty level down, electrons can drift into it. Charges are Bader's, from critic2, and count the hole's own. They're only a rough guide to a shift, since a hole makes its atom's basin swell, and the border between two atoms of one element moves easily. So a species' gain of Bader electrons overstates what the hole draws from the slab, most of all where its atom is bonded to the surface. A bond here is a distance within about 0.4 Å of the sum of two covalent radii.", "scale": "The calculation gives only differences, so each functional is made to match one measured line of each element, which no shift depends on: S 2p3/2 at 170.2 eV in H2S gas (as given by Jolly, 1980); C 1s at 290.84 eV in CH4 gas (as given by Wang and Chong, 2025); Ga 2p3/2 at 1116.4 eV from the Fermi level in gallium (as given by the X-Ray Data Booklet), with HSE06 made to match r²SCAN on GaMe3 gas instead; O 1s at 539.9 eV in H2O gas (as given by Ozaki et al., 2016). ", "known_errors": "Our lab check was on OH, water and small molecules on oxides, half of them on TiO₂. r²SCAN missed 14 measured shifts between two lines of one element in one sample by 0.30 eV on average, or 11% of their mean size (HSE06 by 0.31 eV and PBEsol by 0.29 eV), and by 1.1 at most, and had the right sign in 14 of the 14 of 0.2 eV or more. It missed 4 distances between lines of unlike elements by 0.34 eV on average, or 0.16% (HSE06 by 0.26 eV and PBEsol by 0.53 eV), and by 0.5 at most. That met our own marks. It had no case like this one, with such a species on this sort of substrate, so these values' errors may be larger. The scale of Ga is set in a metallic crystal, and carries over to other materials less well. On such scales r²SCAN's binding energies of gases were off from measurements by -0.1 to +0.1 eV for Sn, -1.2 to -0.3 eV for Ti, -1.1 to -0.3 eV for Cr, +0.3 to +0.4 eV for Fe and +0.2 to +0.9 eV for Co (at most 0.3%), and no other element was tested. A distance between such a line and another element's has that error too, and shifts between like compounds should be surer. On the molecules by which we chose the PAW files, r²SCAN's shifts differed on average from those of all-electron PySCF, whose whole core relaxes, by 0.29 eV for S (6%; 6 molecules; 0.05 eV in the final-state part alone), 0.05 eV for C (1%; 10 molecules; 0.03 eV in the final-state part alone), 0.04 eV for Ga (2%; 4 molecules; 0.29 eV in the final-state part alone) and 0.03 eV for O (2%; 8 molecules; 0.05 eV in the final-state part alone). In tests on a few insulators and semiconductors, a line moved by 0.03 eV on average and 0.16 at most with the holes twice as far apart, at the same coverage (21 holes, in PBEsol); by 0.03 eV on average and 0.10 at most with a thicker slab (9 holes, in PBEsol); by 0.01 eV on average and 0.08 at most with a finer k-mesh (15 holes, in PBEsol); by 0.03 eV on average and 0.13 at most with a cutoff of 600 eV and exact projectors (9 holes, in r²SCAN). Between our thin slabs of one compound, the distance of the substrate's own lines from each other varies by up to about 0.4 eV (0.7 in SrTiO₃). No shift of a surface species from a free molecule was checked against measurements, and such a one also has the error of the face's vacuum level. The lines are for this coverage, and include the field of the species in the other cells. In three PBEsol tests outside metals, a quarter of the coverage moved a line by 0.14 to 0.37 eV, or 14 to 27% of the species' change to the vacuum level. A line also depends on its structure: bonds 0.02 Å shorter moved one molecule's Hf 4f by 0.22 eV.", "substrate": {"about": "Its own lines are of a hole on one atom near the clean slab's middle, which is only 4 Å under its outermost atoms, moved by their initial-state shifts to the mean of that element's atoms there.", "binding_energy_eV": {"Ga 2p3/2": {"r²SCAN": 1123.11, "HSE06": 1123.21, "PBEsol": 1122.89}, "O 1s": {"r²SCAN": 536.34, "HSE06": 536.29, "PBEsol": 536.42}}, "standard_deviation_of_those_atoms'_levels_in_r²SCAN_eV": {"Ga": 0.11, "O": 0.21}, "electronic_permittivity_in_the_slab's_middle_in_r²SCAN": 3.9, "change_of_the_vacuum_level_from_the_clean_face's_in_r²SCAN_eV": -0.8}, "lines": [{"line": "S 2p3/2", "atom": "S1", "which_is": "S in EtSH, bonded to H and C, and to Ga of the surface", "atoms_like_it_with_itself": 1, "bond_lengths_ang": {"H": [1.38], "C": [1.83], "surface Ga": [2.38]}, "hydrogen_bonds": ["donated to O, 1.78 Å from the H"], "height_over_the_clean_face's_outermost_heavy_atom_ang": 1.9, "binding_energy_eV": {"r²SCAN": 169.67, "HSE06": 169.74, "PBEsol": 169.63}, "shifts": [{"from": "free EtSH's S bonded to H and C", "eV": {"r²SCAN": 0.49, "HSE06": 0.55, "PBEsol": 0.41}, "initial-state_part_in_r²SCAN_eV": 2.27, "final-state_part_in_r²SCAN_eV": -1.78}], "in_r²SCAN": {"bader_charge_without_and_with_the_hole_e": [-0.16, -0.15], "species'_gain_of_bader_electrons_with_the_hole": 0.33, "correction_for_the_hole's_images_already_included_eV": 2.42}}, {"line": "C 1s", "atom": "C2", "which_is": "C in EtSH, bonded to 2 H, C and S", "atoms_like_it_with_itself": 1, "bond_lengths_ang": {"H": [1.09, 1.09], "C": [1.51], "S": [1.83]}, "height_over_the_clean_face's_outermost_heavy_atom_ang": 2.8, "binding_energy_eV": {"r²SCAN": 291.72, "HSE06": 291.79, "PBEsol": 291.66}, "shifts": [{"from": "free EtSH's C bonded to 2 H, C and S", "eV": {"r²SCAN": 0.18, "HSE06": 0.24, "PBEsol": 0.08}, "initial-state_part_in_r²SCAN_eV": 1.48, "final-state_part_in_r²SCAN_eV": -1.3}], "in_r²SCAN": {"bader_charge_without_and_with_the_hole_e": [-0.09, -1.08], "species'_gain_of_bader_electrons_with_the_hole": 0.23, "correction_for_the_hole's_images_already_included_eV": 2.56}}, {"line": "C 1s", "atom": "C3", "which_is": "C in EtSH, bonded to 3 H and C", "atoms_like_it_with_itself": 1, "bond_lengths_ang": {"H": [1.09, 1.09, 1.1], "C": [1.51]}, "height_over_the_clean_face's_outermost_heavy_atom_ang": 2.2, "binding_energy_eV": {"r²SCAN": 290.94, "HSE06": 290.98, "PBEsol": 290.87}, "shifts": [{"from": "free EtSH's C bonded to 3 H and C", "eV": {"r²SCAN": 0.04, "HSE06": 0.07, "PBEsol": -0.05}, "initial-state_part_in_r²SCAN_eV": 1.38, "final-state_part_in_r²SCAN_eV": -1.34}], "in_r²SCAN": {"bader_charge_without_and_with_the_hole_e": [-0.01, -1.13], "species'_gain_of_bader_electrons_with_the_hole": 0.16, "correction_for_the_hole's_images_already_included_eV": 2.52}}, {"line": "Ga 2p3/2", "atom": "Ga4", "which_is": "surface Ga bonded to 3 O, and to S of the species", "atoms_like_it_with_itself": 1, "bond_lengths_ang": {"O": [1.76, 1.85, 1.87], "species S": [2.38]}, "height_over_the_clean_face's_outermost_heavy_atom_ang": -0.1, "binding_energy_eV": {"r²SCAN": 1122.94, "HSE06": 1123.02, "PBEsol": 1122.78}, "shifts": [{"from": "the substrate's own line", "eV": {"r²SCAN": -0.17, "HSE06": -0.19, "PBEsol": -0.12}, "initial-state_part_in_r²SCAN_eV": 0.03, "final-state_part_in_r²SCAN_eV": -0.2}], "in_r²SCAN": {"bader_charge_without_and_with_the_hole_e": [1.76, 2.1], "correction_for_the_hole's_images_already_included_eV": 2.24}}], "agreement_of_the_functionals": {"shifts_whose_sign_they_agree_on": 2, "shifts_whose_sign_they_disagree_on": 0, "other_shifts_within_0.1_eV_of_zero_in_one_or_more": 2, "their_mean_span": "0.12 eV, or 55% of the shifts' mean size"}, "clean_face's_top_atoms'_binding_energies_in_r²SCAN_eV": ["Ga bonded to 3 O, 0.4 Å deep: 1123.61", "Ga bonded to 4 O, 0.4 Å deep: 1123.31", "Ga bonded to 6 O, 1.5 Å deep: 1123.10", "Ga bonded to 4 O, 1.5 Å deep: 1122.93"], "structure": {"about": "In Å, with z along the outward normal. The atoms with lines are numbered, and the rest of the species and the slab's nearest atoms follow.", "cell_ang": [[11.595, 0.0, 0.0], [-2.913, 11.854, 0.0], [0.0, 0.0, 22.0]], "atoms": ["S1 0.00 0.00 0.00", "C2 1.45 -0.63 0.92", "C3 2.78 -0.16 0.35", "Ga4 -0.08 -1.33 -1.97", "H 3.60 -0.52 0.97", "H 2.95 -0.60 -0.63", "H 2.85 0.93 0.35", "H 1.38 -1.71 0.90", "H 1.32 -0.29 1.95", "H 0.55 1.13 -0.58", "O -1.62 -2.19 -1.92", "O 1.36 2.19 -1.75", "O 1.41 -2.42 -1.95", "O 0.01 -0.19 -3.45", "O 4.08 -2.12 -1.90", "O -1.31 1.77 -1.90", "Ga 2.87 1.33 -2.22", "O 2.69 -0.06 -3.41", "O 4.50 1.80 -1.89", "Ga -0.25 1.71 -3.44", "Ga -0.07 -1.20 -5.02", "Ga 2.89 -2.03 -3.34", "Ga -2.78 -2.06 -3.32", "Ga 1.28 -4.25 -2.31", "O -0.01 -4.14 -3.66", "Ga 5.70 -1.67 -2.30", "Ga 1.39 3.99 -2.26", "O -1.70 -2.03 -4.95", "O 1.49 -2.22 -5.00", "O -3.07 -0.10 -3.44"]}, "run_times": ["the ground state of a slab in VASP, in PBEsol and then r²SCAN and then HSE06, with its answer to a field (129 atoms): 2,782 s on 16 vCPUs (AMD EPYC).", "a core hole of a slab in VASP, in PBEsol and then r²SCAN and then HSE06, 4 runs (129 atoms): 1,928 to 2,745 s each on 16 vCPUs (AMD EPYC)."]}